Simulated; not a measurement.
{"formula": "AgScSnSe3", "space_group": "Pnma", "property": "effective masses", "method": {"name": "r²SCAN+rVV10 without spin–orbit coupling or phonons, as the bare bands' conductivity masses, averaged over each edge's carriers at 300 K", "program": "The DFT code and BoltzTraP2 26.3.1", "known_error": "In our tests against HSE06 with spin–orbit coupling, r²SCAN's mean masses were 8% off for the electrons of 12 semiconductors and 13% off for the holes of nine, which were mostly too light."}, "notes": ["A carrier's mass is the harmonic mean over directions.", "The distance to the next band is the least at one k-point, among the states within 0.1 eV of the edge.", "Spin–orbit coupling on its heavy atoms can change the masses markedly.", "Coordinates of k are in the reciprocal axes of the conventional cell.", "The remaining notes are on the crystal's structure and ground state.", "r²SCAN+rVV10 puts Cu's and Ag's filled d levels too high, so such a compound's gap is typically 0.6 to 1.1 eV too narrow, and can close."], "structure": {"cell": {"a": 12.485, "b": 3.839, "c": 12.303}, "sites": [["Ag", "4c", 0.1932, 0.25, 0.0984], ["Sc", "4c", 0.4843, 0.25, 0.8537], ["Sn", "4c", 0.3236, 0.25, 0.4152], ["Se", "4c", 0.0101, 0.25, 0.1937], ["Se", "4c", 0.2679, 0.25, 0.7894], ["Se", "4c", 0.3953, 0.25, 0.0528]], "relaxed_in": "r²SCAN+rVV10", "starting_structure": "a calculated one from the Open Quantum Materials Database"}, "values": {"electron_mass_mₑ": 1.1, "electron_masses_by_direction_mₑ": {"along a": 0.95, "along b": 0.97, "along c": 1.7}, "electron_density_of_states_mass_mₑ": 2.1, "effective_density_of_conduction_states_at_300_K_per_cm3": 7.5e+19, "conduction_bottom_at": "near k = (0, 0.43, 0)", "distance_to_the_next_conduction_band_eV": 0.0, "hole_mass_mₑ": 1.1, "hole_masses_by_direction_mₑ": {"along c": 0.85, "along a": 0.86, "along b": 2.1}, "hole_density_of_states_mass_mₑ": 2.0, "effective_density_of_valence_states_at_300_K_per_cm3": 7.2e+19, "valence_top_at": "near k = (0.33, 0, 0)", "distance_to_the_next_valence_band_eV": 0.0}, "ground_state": {"method": "r²SCAN+rVV10", "program": "dft", "energy_above_hull_meV_per_atom": 87, "magnetic_order": "none"}, "run_times": {"this_property": ["r²SCAN+rVV10 single point with band energies, 7 runs (24 atoms, 40 k-points): from 12 s (bands at 2 k-points) to 2.5 min (bands at 320 k-points) on 16 vCPUs (Intel Xeon), summing to 9.1 min.", "BoltzTraP2, band interpolation and Boltzmann transport (24 atoms, 8 bands, 645 irreducible k-points): 15 s on 4 vCPUs (AMD EPYC).", "Together these used 2.4 vCPU-hours."]}}